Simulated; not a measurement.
{"formula": "NbSn2", "space_group": "Fddd", "property": "electric field gradients and quadrupole couplings", "method": {"name": "r²SCAN", "program": "dft", "known_error": "In our tests on 74 crystals, 83 quadrupole couplings of various elements lay typically 10% from the measured ones, and within 25% four times in five, though small ones can be far off."}, "notes": ["The gradients are for atoms at rest. Vzz is the tensor's principal value of largest size. A coupling is the size of eQVzz/h, for the isotope's tabulated quadrupole moment Q (Stone, IAEA, INDC(NDS)-0833, 2021). A site's number counts its element's sites in the structure's order.", "Spin–orbit coupling is left out, which can move the gradients at and beside Sn. In our tests it moved some heavy elements' by next to nothing, and Bi's in Bi₂Se₃ by over half."], "caution": "Some of these results are doubtful; see the notes after them.", "structure": {"origin_choice": 2, "cell": {"a": 5.701, "b": 9.873, "c": 19.209}, "sites": [["Nb", "16g", 0.125, 0.125, 0.2523], ["Sn", "16f", 0.125, 0.2932, 0.125], ["Sn", "16g", 0.125, 0.125, 0.5422]], "relaxed_in": "r²SCAN", "starting_structure": "a measured one from the Crystallography Open Database"}, "values": {"sites": {"Nb": {"Vzz_1e21_V_per_m2": -9.46, "asymmetry": 0.17, "Vzz_axis": "towards a neighbouring Nb", "isotope": "93Nb", "quadrupole_coupling_size_MHz": 73.2, "highest_NQR_line_MHz": 12.2}, "Sn1": {"Vzz_1e21_V_per_m2": -29.2, "asymmetry": 0.57}, "Sn2": {"Vzz_1e21_V_per_m2": -25.6, "asymmetry": 0.61}}}, "ground_state": {"method": "r²SCAN", "program": "dft", "energy_above_hull_meV_per_atom": 0, "magnetic_order": "none"}, "notes_on_the_results": {"notes": ["By Löwdin's projections, Nb's d orbitals hold 4.50 electrons, and dxy + dx²−y² − (dxz + dyz)/2 − dz² is −0.08, with z along the axis of Vzz. These counts move charge from anions to cations, so they compare only between sites with like neighbours, and to about 0.03 electron. A positive imbalance makes Vzz more positive, but uneven p orbitals, which aren't counted, often outweigh it.", "At Sn1 and Sn2, a coarser mesh of k-points may change the gradient by up to a quarter, or by 0.04 × 10²¹ V/m² where it is small.", "The remaining notes are on the crystal's structure and ground state.", "Only estimates put some other structures of this formula higher, so one may still be lower. They rest on stored DFT results in the DFT code's r²SCAN+rVV10, shifted by a fit to the scale of the DFT code's r²SCAN. Only the shift depends on structures that a learned potential relaxed."]}, "run_times": {"this_property": ["r²SCAN single point with electric field gradients, 2 runs (12 atoms): 6 s (324 k-points) and 15 s (768 k-points) on 16 vCPUs (AMD EPYC).", "r²SCAN single point (12 atoms, 324 k-points): 14 s on 16 vCPUs (AMD EPYC).", "Together these used 9.3 vCPU-minutes."]}}